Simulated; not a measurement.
{"material": "amorphous SiO₂/largely crystalline HfO₂ with an oxide layer of 75% Nb and 25% Ge", "family": "dipole layers between amorphous silica and largely crystalline hafnia", "design": {"dopant": "Ge", "codopant": "Nb", "share": 75}, "added_cations_1e14_per_cm2": {"Ge": 1.81, "Nb": 5.44}, "method": "Learned potentials made this structure. NEP89 quenched the two films, and PET-MAD relaxed them, and then, with every mass set to 25 u, melted the middle of the stack at 5000 K, held it at 3200 K for 4.5 ps, cooled it to 1400 K in 9 ps and then to 100 K, and relaxed it. r²SCAN at 500 eV (PAW, Γ point, dipole correction) then relaxed it for up to 12 steps, towards 0.12 eV/Å. Atoms tagged 0 stayed where the potentials put them, and those tagged 2 moved as one body. The undoped stacks' and crystalline oxides' values were calculated beforehand in the DFT code, with the same PAW files. A threshold shift is the vacuum step of a blank, which is the same stack with a layer of HfO₂, less this stack's.", "check_against_measurements": "This method missed its check: for six elements, differences between mean shifts were 0.32 V off, where 0.25 was allowed and predicting no change gives 0.44. That supports a large change's direction, and not its size. The other quantities are unchecked. No measured shift was compared for Ge. No measured shift was compared for Nb.", "limits": "There is no silicon channel, gate metal or fixed charge, and the layer was put at the interface by hand. The potentials have no explicit long-range electrostatics. PET-MAD's energies favour large dipoles more than r²SCAN's do, so it probably exaggerates differences between layers. The slab's free faces can set its gap. The melt's height is fixed by an assumed volume for each oxide, which the added thickness mostly repeats.", "note": "This is one small glass. Its step scatters from glass to glass by 0.6 to 1.2 V, depending on the layer, so only the mean of many is a prediction. A state's shares are as the DFT code divides it among the atoms, and another division would give other shares.", "zero_of_the_shifts": "The blank only adds HfO₂ to HfO₂, which should shift nothing, yet its vacuum step lies 0.26 ± 0.05 V from that of the stack with no layer, for an unknown cause. So the zero of these shifts is unsure by about that much, and those from the blank were mostly more negative than the measured ones. This layer's mean shift is negative from the blank and positive from the stack with no layer, so the calculation doesn't show which way it moves a threshold.", "threshold_shift_of_all_cells_V": {"mean": -0.16, "standard_error": 0.061, "cells": 126, "mean_from_the_stack_with_no_layer": 0.1}, "r2SCAN": {"vacuum_step_hafnia_less_silica_eV": -0.692, "slab_gap_eV": 3.04, "highest_filled_state_shares": {"O": 0.95, "Si": 0.0, "Hf": 0.05, "Nb": 0.0, "Ge": 0.0}, "lowest_empty_state_shares": {"O": 0.32, "Si": 0.01, "Hf": 0.04, "Nb": 0.61, "Ge": 0.02}, "threshold_shift_V": -0.454, "largest_force_left_eV_per_angstrom": 0.272, "dopants": {"Ge": {"effective_coordination_number": 4.48, "oxygen_bond_angstrom": 1.792, "share_of_its_oxygens_on_Si": 0.11, "share_of_its_oxygens_on_Hf": 0.67}, "Nb": {"effective_coordination_number": 4.34, "oxygen_bond_angstrom": 1.895, "share_of_its_oxygens_on_Si": 0.3, "share_of_its_oxygens_on_Hf": 0.43}}, "Si_O_Si_bridges": 40, "oxygens_on_one_Si": 16, "O_O_bonds": 0}, "structure_from_the_learned_potentials": {"cell_angstrom": [10.5, 10.5, 30.0], "elements": "O O O O O O O O O Si O O Si Si O Si Si Si O O O O O O O Si O O O O O Si O O O O O O O O O O Si Si Si O Si O O O Si O O O Si Si O O Si Si Si O Si O Si Si O O Si O Si Si O Hf O O Hf Hf Hf O O Hf Hf O O O O Hf O O O O Hf Hf Hf Hf Hf O O O O Hf Hf O O O Hf O Hf O O O Hf Hf O O Hf O O Hf O Hf O O O Hf Hf O O O O O O Hf O O O O O O O O O O Nb O O O Nb O O Nb O Nb O O Ge O O O O O O O Nb Ge O O Nb O O", "tags": "011011101101010001010010001001110010000111001101111111010001000001001111211122121221111211221111112221122222122211212222221212211111221222121111111111111111111111111111111", "positions_angstrom": [[2.528, 2.356, 8.007], [2.594, 8.923, 10.717], [8.085, 0.572, 15.703], [9.384, 2.866, 5.734], [4.252, 1.961, 10.614], [5.209, 6.566, 9.675], [0.881, 7.698, 14.89], [5.701, 1.542, 8.392], [4.212, 10.045, 12.665], [1.513, 7.835, 10.147], [9.777, 0.232, 6.003], [1.483, 6.396, 10.987], [1.121, 2.605, 8.781], [9.129, 0.62, 16.968], [4.651, 5.591, 5.464], [5.046, 5.304, 8.618], [5.757, 1.38, 6.779], [9.037, 9.019, 9.874], [10.267, 6.33, 7.819], [8.733, 9.059, 14.068], [6.161, 8.542, 8.121], [0.676, 4.146, 8.624], [3.861, 7.467, 12.302], [8.3, 8.687, 6.452], [2.06, 7.514, 8.605], [2.782, 2.344, 6.388], [10.244, 5.491, 14.806], [6.246, 7.569, 5.678], [6.214, 5.723, 7.586], [8.471, 10.199, 10.811], [10.485, 8.381, 10.304], [0.054, 5.53, 11.458], [2.756, 3.814, 5.7], [6.211, 10.37, 6.305], [6.917, 1.918, 10.716], [10.495, 1.789, 7.939], [9.468, 9.701, 8.458], [2.093, 6.323, 6.295], [4.251, 1.66, 6.166], [5.348, 8.916, 10.62], [1.542, 2.22, 10.288], [7.792, 7.915, 9.917], [6.706, 8.83, 6.625], [8.045, 3.649, 6.32], [4.008, 8.896, 11.544], [9.449, 1.873, 11.778], [3.29, 5.213, 6.283], [3.348, 2.779, 21.065], [2.364, 2.279, 12.646], [5.016, 4.025, 15.045], [4.644, 10.179, 14.238], [5.545, 3.958, 9.432], [7.52, 0.73, 13.059], [0.415, 4.142, 12.131], [1.117, 7.121, 7.333], [8.054, 1.076, 11.556], [1.428, 1.684, 5.739], [7.371, 4.934, 5.492], [9.78, 4.975, 8.586], [2.881, 2.649, 11.166], [6.162, 5.963, 5.981], [6.855, 2.518, 6.344], [9.676, 9.382, 6.887], [8.59, 4.231, 7.76], [10.389, 1.69, 6.307], [6.167, 7.939, 9.606], [3.717, 4.89, 7.813], [0.492, 8.458, 6.642], [4.461, 1.666, 20.915], [9.54, 5.361, 10.152], [5.62, 2.362, 9.796], [7.658, 10.26, 14.355], [3.414, 9.086, 24.536], [9.533, 4.04, 16.062], [2.145, 0.948, 16.053], [2.356, 8.918, 17.256], [1.665, 2.686, 24.106], [1.666, 7.934, 24.103], [8.884, 4.805, 19.986], [6.917, 6.645, 24.472], [3.356, 5.834, 20.866], [3.414, 5.27, 23.005], [5.165, 7.934, 24.104], [1.222, 4.35, 16.402], [1.728, 1.022, 18.846], [5.614, 6.806, 15.778], [3.662, 0.223, 20.812], [10.419, 0.021, 23.005], [1.854, 8.604, 20.138], [0.012, 5.5, 20.933], [10.413, 3.836, 24.529], [5.164, 9.401, 22.716], [1.413, 2.217, 20.519], [2.908, 5.018, 17.976], [2.753, 9.823, 19.006], [8.778, 1.34, 20.334], [4.058, 7.905, 16.735], [7.641, 4.48, 15.533], [10.416, 6.647, 24.472], [3.416, 1.396, 24.478], [1.666, 4.15, 22.714], [5.242, 6.167, 20.152], [1.336, 9.774, 15.426], [8.667, 9.405, 22.712], [1.667, 1.423, 22.524], [8.668, 6.676, 22.518], [8.665, 2.684, 24.099], [10.416, 9.088, 24.53], [6.136, 3.357, 18.588], [6.912, 3.834, 24.525], [5.162, 1.422, 22.518], [6.916, 1.395, 24.469], [1.544, 2.353, 17.223], [1.577, 6.697, 20.418], [5.165, 6.673, 22.52], [0.007, 0.515, 20.841], [5.163, 2.684, 24.099], [8.664, 4.153, 22.711], [8.671, 1.425, 22.516], [10.415, 5.27, 23.004], [1.668, 6.672, 22.52], [6.915, 0.018, 23.003], [10.074, 3.017, 20.432], [3.415, 3.837, 24.531], [9.89, 2.131, 17.059], [6.914, 5.27, 23.004], [3.415, 0.019, 23.009], [5.442, 1.778, 19.672], [8.838, 7.106, 16.127], [8.367, 0.446, 18.434], [1.476, 6.154, 18.575], [3.483, 3.058, 16.952], [1.668, 9.398, 22.712], [8.666, 7.937, 24.1], [7.793, 3.035, 19.622], [3.415, 6.645, 24.476], [10.416, 1.395, 24.475], [5.163, 4.151, 22.709], [9.162, 4.812, 17.917], [6.916, 9.086, 24.529], [6.952, 5.266, 20.858], [4.187, 6.866, 18.437], [4.571, 4.435, 19.109], [10.175, 2.819, 14.5], [8.051, 6.744, 17.783], [4.74, 9.655, 18.264], [4.603, 1.242, 14.68], [6.11, 2.328, 16.929], [6.234, 5.446, 14.707], [7.147, 0.049, 20.76], [2.912, 6.293, 16.223], [9.263, 7.219, 14.165], [3.224, 4.259, 11.1], [3.532, 5.627, 12.377], [8.939, 6.897, 19.338], [9.92, 6.662, 12.47], [1.44, 5.962, 15.229], [6.158, 9.635, 14.543], [2.393, 5.43, 13.792], [7.229, 8.535, 17.85], [1.821, 3.517, 18.93], [3.628, 9.226, 15.082], [7.617, 6.46, 13.754], [5.245, 5.312, 12.939], [6.431, 9.565, 19.186], [4.75, 2.513, 15.847], [0.697, 0.401, 13.77], [6.69, 5.52, 18.311], [0.413, 2.144, 12.99], [10.282, 10.044, 16.646], [5.995, 8.12, 20.157]]}, "structure_after_r2SCAN": {"cell_angstrom": [10.5, 10.5, 30.0], "elements": "O O O O O O O O O Si O O Si Si O Si Si Si O O O O O O O Si O O O O O Si O O O O O O O O O O Si Si Si O Si O O O Si O O O Si Si O O Si Si Si O Si O Si Si O O Si O Si Si O Hf O O Hf Hf Hf O O Hf Hf O O O O Hf O O O O Hf Hf Hf Hf Hf O O O O Hf Hf O O O Hf O Hf O O O Hf Hf O O Hf O O Hf O Hf O O O Hf Hf O O O O O O Hf O O O O O O O O O O Nb O O O Nb O O Nb O Nb O O Ge O O O O O O O Nb Ge O O Nb O O", "tags": "011011101101010001010010001001110010000111001101111111010001000001001111211122121221111211221111112221122222122211212222221212211111221222121111111111111111111111111111111", "positions_angstrom": [[2.528, 2.356, 8.007], [2.48, 8.984, 10.63], [7.714, 0.611, 15.521], [9.384, 2.866, 5.734], [4.229, 1.995, 10.602], [5.202, 6.578, 9.66], [0.527, 7.752, 14.793], [5.701, 1.542, 8.392], [3.988, 10.092, 12.529], [1.439, 7.856, 10.111], [9.777, 0.232, 6.003], [1.399, 6.418, 10.972], [1.121, 2.605, 8.781], [8.699, 0.693, 16.82], [4.651, 5.591, 5.464], [5.046, 5.304, 8.618], [5.757, 1.38, 6.779], [9.004, 9.081, 9.888], [10.267, 6.33, 7.819], [8.422, 9.091, 13.889], [6.161, 8.542, 8.121], [0.676, 4.146, 8.624], [3.728, 7.475, 12.18], [8.3, 8.687, 6.452], [2.06, 7.514, 8.605], [2.782, 2.344, 6.388], [9.878, 5.55, 14.63], [6.246, 7.569, 5.678], [6.214, 5.723, 7.586], [8.546, 10.33, 10.793], [10.42, 8.373, 10.283], [-0.066, 5.557, 11.444], [2.756, 3.814, 5.7], [6.211, 10.37, 6.305], [6.925, 1.991, 10.658], [10.495, 1.789, 7.939], [9.468, 9.701, 8.458], [2.093, 6.323, 6.295], [4.251, 1.66, 6.166], [5.246, 8.952, 10.566], [1.494, 2.154, 10.28], [7.736, 8.016, 9.981], [6.706, 8.83, 6.625], [8.045, 3.649, 6.32], [3.885, 8.912, 11.452], [9.29, 1.957, 12.039], [3.29, 5.213, 6.283], [2.572, 3.037, 20.88], [2.331, 2.353, 12.623], [4.72, 3.968, 14.876], [4.328, 10.195, 14.114], [5.536, 3.97, 9.423], [7.194, 0.702, 12.905], [0.307, 4.178, 12.131], [1.117, 7.121, 7.333], [7.982, 1.137, 11.568], [1.428, 1.684, 5.739], [7.371, 4.934, 5.492], [9.78, 4.975, 8.586], [2.834, 2.661, 11.121], [6.162, 5.963, 5.981], [6.855, 2.518, 6.344], [9.676, 9.382, 6.887], [8.59, 4.231, 7.76], [10.389, 1.69, 6.307], [6.125, 7.967, 9.614], [3.717, 4.89, 7.813], [0.492, 8.458, 6.642], [3.672, 1.914, 20.712], [9.47, 5.346, 10.122], [5.602, 2.382, 9.783], [7.323, 10.251, 14.208], [2.635, 9.308, 24.298], [9.17, 4.155, 15.981], [1.938, 0.832, 16.209], [1.997, 8.853, 17.058], [0.886, 2.907, 23.867], [0.887, 8.156, 23.865], [8.149, 5.006, 19.672], [6.138, 6.867, 24.234], [2.556, 6.05, 20.629], [2.635, 5.492, 22.767], [4.386, 8.155, 23.866], [0.839, 4.634, 16.315], [0.959, 1.181, 18.613], [5.339, 6.706, 15.581], [2.839, 0.494, 20.579], [9.64, 0.242, 22.766], [1.19, 8.854, 19.833], [-0.79, 5.777, 20.661], [9.634, 4.058, 24.291], [4.385, 9.622, 22.478], [0.688, 2.388, 20.259], [2.292, 5.213, 17.867], [2.094, 10.052, 18.676], [8.081, 1.524, 20.098], [3.824, 7.967, 16.59], [7.375, 4.378, 15.157], [9.637, 6.868, 24.234], [2.638, 1.618, 24.24], [0.887, 4.371, 22.476], [4.494, 6.378, 20.07], [1.043, 9.742, 15.387], [7.888, 9.626, 22.474], [0.888, 1.645, 22.286], [7.89, 6.897, 22.28], [7.886, 2.905, 23.86], [9.637, 9.309, 24.291], [5.443, 3.483, 18.378], [6.133, 4.056, 24.287], [4.383, 1.643, 22.28], [6.137, 1.616, 24.231], [1.101, 2.427, 16.918], [0.795, 6.976, 20.188], [4.386, 6.894, 22.282], [-0.726, 0.701, 20.63], [4.384, 2.906, 23.861], [7.886, 4.374, 22.472], [7.892, 1.646, 22.278], [9.636, 5.491, 22.765], [0.889, 6.893, 22.282], [6.136, 0.24, 22.765], [9.379, 3.228, 20.182], [2.636, 4.059, 24.293], [9.342, 2.236, 16.916], [6.135, 5.491, 22.765], [2.636, 0.241, 22.771], [4.713, 2.037, 19.547], [8.323, 7.179, 15.885], [7.846, 0.424, 18.228], [0.883, 6.411, 18.361], [3.038, 3.174, 16.739], [0.889, 9.62, 22.474], [7.888, 8.158, 23.862], [7.119, 3.191, 19.36], [2.636, 6.866, 24.237], [9.637, 1.617, 24.237], [4.384, 4.372, 22.471], [8.705, 4.969, 17.69], [6.137, 9.307, 24.291], [6.222, 5.46, 20.605], [3.703, 7.08, 18.33], [3.97, 4.662, 18.969], [10.544, 2.816, 14.737], [7.268, 6.881, 17.392], [4.155, 9.972, 18.231], [4.218, 1.25, 14.526], [5.593, 2.257, 16.843], [5.916, 5.36, 14.461], [6.435, 0.264, 20.491], [2.633, 6.383, 16.077], [8.872, 7.217, 13.972], [3.043, 4.274, 10.938], [3.223, 5.661, 12.237], [8.088, 7.133, 18.964], [9.728, 6.714, 12.339], [1.104, 6.053, 15.11], [5.828, 9.632, 14.423], [2.125, 5.534, 13.686], [6.167, 8.521, 17.391], [1.218, 3.625, 18.626], [3.301, 9.236, 14.924], [7.271, 6.468, 13.466], [4.931, 5.228, 12.745], [5.838, 9.684, 18.97], [4.308, 2.5, 15.708], [0.647, 0.445, 13.685], [6.218, 5.411, 17.911], [0.414, 2.195, 13.052], [9.924, 10.178, 16.499], [5.454, 8.272, 19.99]]}, "run_times": ["melt and quench of 2 cells with the learned potential PET-MAD, 64 runs (171 atoms): 3,231 to 6,951 s each on 4 vCPUs (AMD EPYC).", "r²SCAN relaxation, 127 runs (171 atoms): 97 to 907 s each on 16 vCPUs (AMD EPYC, Intel Xeon).", "HSE06 single point, 4 runs (171 atoms): 388 to 1,281 s each on 16 vCPUs (AMD EPYC, Intel Xeon)."]}